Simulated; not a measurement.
{"formula": "Th2S3", "space_group": "Pnma", "property": "relaxed structure and formation energy", "method": {"name": "r²SCAN", "program": "our DFT code", "known_error": "On compounds other than oxides and halides in our tests, it missed measured formation enthalpies by 0.06 eV per atom and volumes by 1.6% on average. Its competing phases and elements may have used any of our builds. Put on one zero, their energies agreed within 0.13 meV per atom in nine of ten, but about one magnetic run in fifty ended in another state."}, "notes": ["A learned potential took the relaxation's first steps, and DFT finished it. No distortion of lower symmetry was looked for, except any that an order of spins or orbitals brings, so the crystal may be unstable against one.", "The values with spin–orbit coupling rest on a further run, with no atom moved and the spins started along c. All the others leave it out. In our tests on ThN and ThTe, the coupling raised the formation energy by 0.01 eV per atom in our DFT code, but by 0.06 and 0.03 in VASP.", "The hull is built from a list of measured and predicted phases of these elements, in the same method. Most of those were relaxed by a learned potential and then loosely by DFT, which in a few left the potential's cell as it was.", "In our tests the cohesive energies of Th to Cm missed by up to 1 eV per atom.", "The states at the Fermi level are averaged over about 0.1 eV.", "A label such as Th1 counts that element's sites, in the structure's order.", "The formation energy is relative to fcc Th and orthorhombic S₈.", "Thorium has no stable isotope, so this crystal is radioactive."], "caution": "Some of these results are doubtful; see the notes after them.", "structure": {"cell": {"a": 10.877, "b": 3.932, "c": 10.982}, "sites": [["Th", "4c", 0.0186, 0.25, 0.1836], ["Th", "4c", 0.1955, 0.25, 0.5142], ["S", "4c", 0.1243, 0.25, 0.9444], ["S", "4c", 0.2812, 0.25, 0.2021], ["S", "4c", 0.447, 0.25, 0.8763]], "relaxed_in": "r²SCAN", "before_relaxation": {"source": "a calculated one from the Materials Project", "space_group": "Pnma", "cell": {"a": 10.877, "b": 3.933, "c": 10.972}, "sites": [["Th", "4c", 0.0184, 0.25, 0.1841], ["Th", "4c", 0.1953, 0.25, 0.5145], ["S", "4c", 0.1241, 0.25, 0.9446], ["S", "4c", 0.2811, 0.25, 0.2023], ["S", "4c", 0.4469, 0.25, 0.8764]]}}, "values": {"formation_energy_eV_per_atom": -2.229, "energy_above_hull_meV_per_atom": 0, "cohesive_energy_eV_per_atom": 6.38, "band_gap_eV": 0.0, "states_at_fermi_level_per_eV_per_atom": 0.43, "unenhanced_sommerfeld_coefficient_mJ_per_K2_per_mol_of_atoms": 1.02, "density_g_per_cm3": 7.92, "volume_Å3_per_atom": 23.48, "magnetic_order": "ferromagnetic", "kind_of_order_is_decided_in_this_method": false, "net_moment_μB_per_formula_unit": 0.3, "formation_energy_with_spin_orbit_eV_per_atom": -2.222, "band_gap_with_spin_orbit_eV": 0.0, "states_at_fermi_level_with_spin_orbit_per_eV_per_atom": 0.43, "dimensions_of_bonding": 3, "is_polar": false, "nearest_neighbours_Å": {"Th–S": 2.86}, "neighbours": {"Th1": "7 S (1 at 2.86, 4 at 2.87 and 2 at 2.91 Å) and 2 Th at 3.93 Å", "Th2": "8 S (7 at 2.86 to 2.96 and 1 at 3.55 Å)", "S1": "5 Th (3 at 2.87 and 2 at 2.88 Å)", "S2": "5 Th (3 at 2.86, 1 at 2.87 and 1 at 3.55 Å)", "S3": "5 Th (2 at 2.91, 2 at 2.93 and 1 at 2.96 Å)"}, "lowest_mixture_of_other_formulas": [{"formula": "Th7S12", "space_group": "P-6", "share_of_atoms": 0.76, "formation_energy_eV_per_atom": -2.288, "structure_is_from": "the Materials Project"}, {"formula": "ThS", "space_group": "Fm-3m", "share_of_atoms": 0.24, "formation_energy_eV_per_atom": -2.041, "structure_is_from": "the Materials Project"}], "energy_above_that_mixture_meV_per_atom": 0}, "measured": ["Measured: density 7.88 g/cm³ (theoretical density).", "Measured: density 7.87 g/cm³ (orthorhombic).", "Measured: density 7.87 g/cm³ (Sb2S3 type, theoretical density from lattice parameters, X-ray diffraction).", "Measured: formation enthalpy -259 kcal/mol (298 K).", "Measured: formation enthalpy -1083.2 kJ/mol (orthorhombic, 298 K).", "Measured: formation enthalpy -258.6 kcal/mol (298 K, solution calorimetry).", "Measured: volume 23.61 Å³/atom (diffraction)."], "notes_on_the_results": {"notes": ["Through its 7 S, Th1 shares faces with 2 Th, edges with 8 Th, and corners with 6 Th. Through its 8 S, Th2 shares faces with 4 Th, edges with 6 Th, and corners with 8 Th.", "Learned potentials relaxed some other structures of this formula and put them higher, and DFT didn't calculate them, so one may still be lower.", "The magnetic order is undecided, since the lowest states are too close to rank with confidence. DFT often gives a metal weak moments that the real one lacks, so this one's may not be real."]}, "run_times": {"relaxation_and_ground_state": ["Our DFT code, r²SCAN single point, 2 runs (20 atoms): 30 s (90 k-points, light settings) and 43 s (24 k-points, spin-polarised) on 4 vCPUs (AMD EPYC).", "Our DFT code, r²SCAN single point, 11 runs (20 atoms): from 17 s to 2.1 min (both of those: 90 k-points, spin-polarised, light settings) on 16 vCPUs (AMD EPYC), summing to 9.4 min.", "Our DFT code, r²SCAN relaxation, 2 runs (20 atoms, 90 k-points, 6 steps): 19 s and 45 s (spin-polarised) on 16 vCPUs (AMD EPYC).", "Our DFT code, r²SCAN single point with band energies (20 atoms, 216 k-points, bands at 120 k-points, spin-polarised): 93 s on 16 vCPUs (AMD EPYC).", "Our DFT code, r²SCAN single point with density of states (20 atoms, 48 k-points, 384-point k-mesh for the density of states, spin-polarised): 49 s on 16 vCPUs (AMD EPYC).", "Our DFT code, r²SCAN+SOC single point with density of states (20 atoms, 48 k-points, 384-point k-mesh for the density of states): 12 min on 16 vCPUs (AMD EPYC).", "Together these used 6.7 vCPU-hours."]}}